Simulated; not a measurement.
{"formula": "La2NiCuCd4", "space_group": "Amm2", "property": "Bader charges", "method": {"name": "r²SCAN, with Bader's analysis of the density", "program": "our DFT code", "known_error": "In our tests on over 100 crystals, our DFT code's and VASP's mean charges of an element differed by 0.01 e in the median, and by about 0.3 e at most, in perchlorates, where our DFT code's match a calculation with all the electrons."}, "notes": ["A Bader charge is not an oxidation state: in a salt it's usually smaller, and in an alloy it also counts how the atoms share the space.", "Our own script averages the atoms' charges, and gives any maximum of the density on a bond between two like atoms of a non-metal or metalloid to those atoms.", "Electrons between the atoms, as in an electride, count as an atom's unless the density has a maximum there."], "values": {"mean_charges_e": {"La": 1.35, "Ni": -0.65, "Cu": -0.6, "Cd": -0.36}, "mean_basin_volumes_Å3": {"La": 23.5, "Ni": 17.5, "Cu": 17.8, "Cd": 23.4}}, "structure": {"cell": {"a": 8.025, "b": 4.431, "c": 9.91}, "sites": [["La", "2a", 0, 0, 0], ["La", "2b", 0.5, 0, 0.1146], ["Ni", "2a", 0, 0, 0.2661], ["Cu", "2b", 0.5, 0, 0.8264], ["Cd", "4c", 0.1947, 0, 0.7048], ["Cd", "4c", 0.2998, 0, 0.4041]], "relaxed_in": "r²SCAN", "starting_structure": "a calculated one from the Open Quantum Materials Database"}, "ground_state": {"method": "r²SCAN", "program": "our DFT code", "energy_above_hull_meV_per_atom": 2, "magnetic_order": "none"}, "run_times": {"this_property": ["Our DFT code, r²SCAN single point with Bader charges (8 atoms, 540 k-points): 1.8 min on 4 vCPUs (Intel Xeon)."]}}